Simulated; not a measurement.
{"formula": "TlCuInF6", "space_group": "Imma", "property": "band gap", "method": {"name": "HSE06, without phonons or spin–orbit coupling, but for the values that name the coupling", "program": "dft", "known_error": "In our tests on 44 magnetic insulators of 3d metals, HSE06 missed the measured gap, mostly an edge of absorption, by 0.7 eV on average, and was usually too wide."}, "notes": ["Whether the gap is direct is judged in the zone of the magnetic cell, which is twice as large as the crystal's primitive cell and folds its bands.", "Excitations within a partly filled d shell can absorb light far below this gap.", "That is with the moments along c, and is only an estimate, since a magnet's band edges may be other states in the two methods.", "The remaining notes are on the crystal's structure and ground state.", "r²SCAN can choose the wrong magnetic order, or give one to a crystal that really has none."], "values": {"band_gap_eV": 4.19, "gap_type": "indirect, but nearly direct", "least_direct_gap_eV": 4.2, "band_gap_with_spin_orbit_eV": 4.18, "sizes_of_the_largest_moments_within_atomic_spheres_μB": {"Cu": 0.83}}, "structure": {"cell": {"a": 7.146, "b": 7.787, "c": 11.087}, "sites": [["Tl", "4e", 0, 0.25, 0.5368], ["Cu", "4c", 0.25, 0.25, 0.25], ["In", "4a", 0, 0, 0], ["F", "4e", 0, 0.25, 0.2944], ["F", "4e", 0, 0.25, 0.9276], ["F", "16j", 0.2172, 0.0677, 0.114]], "relaxed_in": "r²SCAN", "starting_structure": "a calculated one from the Alexandria database"}, "ground_state": {"method": "r²SCAN", "program": "dft", "energy_above_hull_meV_per_atom": 36, "band_gap_eV": 0.97, "band_gap_with_spin_orbit_eV": 0.96, "magnetic_order": "antiferromagnetic"}, "notes_on_the_results": {"notes": ["The gap with spin–orbit coupling is HSE06's, less the 0.01 eV that the coupling takes from the gap in r²SCAN on this structure."]}, "run_times": {"this_property": ["HSE06 single point with band energies (36 atoms, 18 k-points, bands at 6 k-points, spin-polarised): 2.0 min on 32 vCPUs (Intel Xeon)."]}}